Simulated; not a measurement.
{"formula": "Sr2ZnUO6", "space_group": "P2_1/c", "property": "dielectric response", "method": {"name": "r²SCAN perturbation theory, at 0 K", "program": "dft", "known_error": "In our tests against measurements, in r²SCAN, electronic permittivities under 5, in transition metals' compounds, were typically 10% off (4 crystals), and static ones under 20 were 4% off (85, mostly measured at room temperature), but no tested crystal had Pa or a heavier actinide."}, "notes": ["The indices and the reflectance, at normal incidence, hold well below the gap and above the vibrations, and the polarisability is by Clausius and Mossotti's relation. A single permittivity is a mean over directions, and the single index and the reflectance follow from the mean electronic permittivity. The principal indices are listed lowest first, and the birefringence is their spread.", "Tensors have x along a and y in the plane of a and b, and a Born tensor is that of the atom at its site's listed position, with a row for each direction of the field. An element's sites are numbered in the structure's order.", "The listed frequencies are harmonic, at Γ and transverse, with each degenerate set given once. Stability away from Γ wasn't calculated.", "The values leave out spin–orbit coupling.", "The remaining notes are on the crystal's structure and ground state.", "Where empty 5f levels set the gap, that in r²SCAN can be far narrower than a hybrid functional's, and we haven't tested it against measurement.", "With spin–orbit coupling a gap in r²SCAN is usually too narrow, so it needn't be nearer the real one than the gap without."], "values": {"static_permittivity": 16.9, "electronic_permittivity": 4.3, "ionic_permittivity": 12.6, "refractive_index": 2.07, "principal_refractive_indices": [2.066, 2.068, 2.084], "birefringence": 0.018, "reflectance_below_the_gap": 0.122, "electronic_polarisability_Å3_per_formula_unit": 17.3, "static_permittivity_tensor": [[16.1, 0, 0.2], [0, 17.3, 0], [0.2, 0, 17.4]], "electronic_permittivity_tensor": [[4.33, 0, 0.03], [0, 4.28, 0], [0.03, 0, 4.28]], "born_charges_e": [{"site": "Sr", "mean": 2.51, "tensor": [[2.57, 0.13, 0.12], [0.16, 2.49, 0.03], [-0.08, 0.12, 2.47]]}, {"site": "Zn", "mean": 2.98, "tensor": [[2.96, 0.23, -0.34], [-0.23, 3.01, 0.02], [0.34, 0.08, 2.98]]}, {"site": "U", "mean": 5.28, "tensor": [[5.33, 0.17, 0.29], [-0.05, 5.2, -0.13], [-0.15, -0.1, 5.3]]}, {"site": "O1", "mean": -2.21, "tensor": [[-2.81, 0.97, -0.21], [1.01, -2.28, 0.18], [-0.22, 0.1, -1.54]]}, {"site": "O2", "mean": -2.22, "tensor": [[-2.26, -1.03, -0.24], [-0.99, -2.86, -0.34], [-0.23, -0.26, -1.52]]}, {"site": "O3", "mean": -2.21, "tensor": [[-1.64, 0.02, 0.35], [0.1, -1.45, 0.16], [0.44, 0.16, -3.55]]}], "infrared_active_frequencies_cm-1": [73, 81, 104, 118, 122, 130, 133, 141, 144, 159, 168, 173, 174, 188, 194, 234, 241, 249, 253, 275, 277, 292, 311, 317, 331, 334, 350, 537, 537, 544, 549, 550, 574], "permittivity_that_each_adds": [0.18, 0.33, 0.0, 0.14, 0.46, 0.01, 1.33, 0.81, 0.68, 0.49, 1.33, 1.06, 0.75, 0.42, 0.05, 0.01, 0.0, 0.14, 0.17, 0.25, 0.85, 0.04, 0.48, 0.69, 0.04, 0.2, 0.09, 0.56, 0.12, 0.52, 0.44, 0.0, 0.0], "other_optical_frequencies_cm-1": [96, 107, 113, 128, 130, 141, 147, 154, 171, 219, 251, 252, 279, 307, 333, 345, 347, 361, 378, 388, 418, 621, 711, 734], "highest_polar_longitudinal_frequency_cm-1": 674}, "structure": {"cell": {"a": 5.797, "b": 5.835, "c": 10.01, "beta": 125.14}, "sites": [["Sr", "4e", 0.2407, 0.0356, 0.7484], ["Zn", "2a", 0, 0, 0], ["U", "2d", 0.5, 0, 0.5], ["O", "4e", 0.1769, 0.2097, 0.4618], ["O", "4e", 0.2496, 0.7161, 0.459], ["O", "4e", 0.3279, 0.0189, 0.252]], "relaxed_in": "r²SCAN", "starting_structure": "a calculated one from the Materials Project"}, "ground_state": {"method": "r²SCAN", "program": "dft", "energy_above_hull_meV_per_atom": 35, "magnetic_order": "none"}, "notes_on_the_results": {"notes": ["Of the 12.6 that the ions add to the mean permittivity, 1.33 comes from the vibration at 168 cm⁻¹ (kinetic energy 79% Zn and 11% U), 1.33 from that at 133 cm⁻¹ (65% Sr, 18% U and 11% O) and 1.06 from that at 173 cm⁻¹ (71% Zn and 14% U). The lowest vibration that adds 0.1 or more is at 73 cm⁻¹ (46% U, 40% Sr and 13% O), and adds 0.18. The polar vibrations' mean frequency, weighted by what each adds and taken over inverse squares, is 167 cm⁻¹.", "The lowest optical vibration's kinetic energy is 46% U, 40% Sr and 13% O, and the highest one's 100% O.", "The structure's symmetry forbids piezoelectricity."]}, "run_times": {"this_property": ["r²SCAN DFPT Γ-point phonons, permittivity and Born charges with their ground state (20 atoms, 60 k-points, 96-point k-mesh for the field's response in a reduced basis): 17 min on 16 vCPUs (Intel Xeon)."]}}